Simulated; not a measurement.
{"formula": "Y2ZrCo2", "space_group": "P4/mbm", "property": "electric field gradients and quadrupole couplings", "method": {"name": "r²SCAN", "program": "dft", "known_error": "In our tests on 74 crystals, none a known magnet or with a U, 83 quadrupole couplings lay typically 10% from the measured ones, but small ones can be far off, and in four salts with nearly degenerate d orbitals Fe's Mössbauer splittings were mostly 1.6 to 3 times too large."}, "notes": ["The gradients are for atoms at rest. Vzz is the tensor's principal value of largest size. A coupling is the size of eQVzz/h, for the isotope's tabulated quadrupole moment Q (Stone, IAEA, INDC(NDS)-0833, 2021).", "The gradients are those of the magnetic state, whose order, uneven filling of the orbitals or slight distortion can give a site a gradient or an asymmetry that the structure's symmetry forbids. Where it makes a site's atoms differ, the largest is given. An NQR line leaves out the hyperfine field of that order, which would split it.", "The remaining notes are on the crystal's structure and ground state.", "r²SCAN puts the magnetic metals Cr, Fe and Co too low in energy beside many of their compounds, so one that has been made can seem unstable, most of all where that element is among its competing phases.", "r²SCAN can give a metal moments that are too large, or that the real one lacks, and can choose the wrong order."], "caution": "Some of these results are doubtful; see the notes after them.", "values": {"sites": {"Y": {"Vzz_1e21_V_per_m2": -5.86, "asymmetry": 0.68}, "Zr": {"Vzz_1e21_V_per_m2": 7.26, "asymmetry": 0.0, "isotope": "91Zr", "quadrupole_coupling_size_MHz": 30.9, "highest_NQR_line_MHz": 9.27}, "Co": {"Vzz_1e21_V_per_m2": 3.45, "asymmetry": 0.42, "Vzz_axis": "at right angles to c (towards a neighbouring Co)", "isotope": "59Co", "quadrupole_coupling_size_MHz": 35.0, "highest_NQR_line_MHz": 7.37}}}, "structure": {"cell": {"a": 6.711, "c": 4.575}, "sites": [["Y", "4g", 0.1776, 0.6776, 0], ["Zr", "2b", 0, 0, 0.5], ["Co", "4h", 0.3845, 0.8845, 0.5]], "relaxed_in": "r²SCAN", "starting_structure": "a calculated one from the Alexandria database"}, "ground_state": {"method": "r²SCAN", "program": "dft", "energy_above_hull_meV_per_atom": 155, "magnetic_order": "antiferromagnetic"}, "notes_on_the_results": {"notes": ["By Löwdin's projections, Co's d orbitals hold 7.90 electrons, and dxy + dx²−y² − (dxz + dyz)/2 − dz² is +0.14, with z along the axis of Vzz. These counts move charge from anions to cations, so they compare only between sites with like neighbours, and to about 0.03 electron. A positive imbalance makes Vzz more positive, but uneven p orbitals, which aren't counted, often outweigh it.", "At Y and Zr, a coarser mesh of k-points may change the gradient by up to a quarter, or by 0.04 × 10²¹ V/m² where it is small.", "The remaining notes are on the crystal's structure and ground state.", "Another structure of this formula, one from Alexandria in space group Immm, lies 54 meV per atom below the crystal."]}, "run_times": {"this_property": ["r²SCAN single point with electric field gradients, 2 runs (20 atoms, spin-polarised): 61 s (216 k-points) and 89 s (490 k-points) on 16 vCPUs (Intel Xeon).", "r²SCAN single point (20 atoms, 216 k-points, spin-polarised): 21 s on 16 vCPUs (AMD EPYC).", "Together these used 46 vCPU-minutes."]}}